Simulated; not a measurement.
{"formula": "PrScO3", "space_group": "Pnma", "property": "the electronic and static permittivities, Born charges and optical vibrations at Γ", "method": {"name": "the dielectric response, starting from the crystal as relaxed in HSEsol", "program": "our DFT code", "run_in": "HSEsol", "by_quantity": ["birefringence: HSEsol, of the electrons alone, at long wavelengths; in size", "refractive index: HSEsol, of the electrons alone, at long wavelengths"], "in_general": "Perturbation theory gives the electronic permittivity and, except in most magnets, the Born charges. Where it can't take the ground state's functional, another stands in. Harmonic vibrations give the ions' part. Against measurements, r²SCAN's electronic permittivity was typically 5% off (HSE06's 2%), at worst 31% high or 66% low, and the top frequency 3%. Across 120 crystals, r²SCAN's static permittivity was typically 4% off below 20, and 21% above. Our DFT code gives the electrons' response and force constants. A repeat uses VASP. Our own scripts take slopes where runs give only forces or Berry phases, impose symmetry and sum rules, find the modes, and apply Gonze and Lee's formulas.", "caveats": ["Our DFT code calculated the response to a field and the vibrations at Γ by perturbation theory in HSEsol, for the relaxed crystal. The force constants come from a coarser k-mesh than usual, and are corrected by the change that r²SCAN shows between the two. The field's k-mesh was a little too coarse. So the response is corrected by two thirds of the change that r²SCAN shows from that mesh to a converged one, since HSE06's electronic permittivity changed by about that share in our tests.", "Our PAW files hold the 4f electrons of Pr in the core, as those of a trivalent ion, so its 4f moments and levels are left out unless a method treats that shell by name."]}, "structure": {"cell": {"a": 5.759, "b": 7.972, "c": 5.567}, "sites": [["Pr", "4c", 0.0538, 0.25, 0.4854], ["Sc", "4a", 0, 0, 0], ["O", "4c", 0.4634, 0.25, 0.603], ["O", "8d", 0.2027, 0.5548, 0.7021]], "relaxed_in": "HSEsol", "starting_structure": "a measured one from the Crystallography Open Database"}, "values": {"electronic_permittivity": 4.31, "static_permittivity": 21.8, "refractive_index": 2.076, "birefringence": 0.048, "lowest_optical_vibration_at_Γ_in_cm⁻¹": 94, "highest_vibration_at_Γ_without_the_longitudinal_shift_in_cm⁻¹": 692, "highest_vibration_at_Γ_with_the_longitudinal_shift_in_cm⁻¹": 692}, "notes_on_the_results": {"notes": ["Our DFT code calculated the response to a field and the vibrations at Γ by perturbation theory in HSEsol, for the relaxed crystal. The force constants come from a coarser k-mesh than usual, and are corrected by the change that r²SCAN shows between the two. The field's k-mesh was a little too coarse. So the response is corrected by two thirds of the change that r²SCAN shows from that mesh to a converged one, since HSE06's electronic permittivity changed by about that share in our tests. Uncorrected, its mean is 4.28.", "Electronic permittivity ε∞, with the ions held: 4.34 along a, 4.20 along b and 4.39 along c, with a mean of 4.31. Well below the gap and above the vibrations, the mean gives a refractive index of 2.076, and the birefringence is 0.048.", "Born charges in e, as means over directions: Pr +3.97, Sc +3.90, O1 −2.64 (principal values −3.09, −2.82 and −2.01), O2 −2.61 (principal values −3.21, −2.44 and −2.19).", "Static permittivity, with the ions free and the cell held: 20.1 along a, 22.2 along b and 23.2 along c, with a mean of 21.8. Of the 17.5 that the ions add to the mean, 3.30 comes from the vibration at 176 cm⁻¹ (kinetic energy 54% O, 31% Pr and 15% Sc), 3.21 from that at 157 cm⁻¹ (63% O, 23% Pr and 14% Sc) and 1.92 from that at 203 cm⁻¹ (38% O, 37% Pr and 25% Sc). The lowest vibration that adds 0.1 or more is at 112 cm⁻¹ (82% Pr and 13% Sc), and adds 0.18. The polar vibrations' mean frequency, weighted by what each adds and taken over inverse squares, is 214 cm⁻¹.", "Optical vibrations at Γ, without the longitudinal shift, run from 94 to 692 cm⁻¹, and number 57. The lowest one's kinetic energy is 83% Pr and 12% O, and the highest one's 100% O. With the field that a long polar wave brings, the polar vibrations reach 680 cm⁻¹ at most, so the highest frequency is still the 692 of one that isn't polar."]}, "run_times": {"this_calculation": ["Our DFT code, HSEsol DFPT Γ-point phonons with their ground state (20 atoms, 3×3×3 k-mesh): 18 min on 16 vCPUs (AMD EPYC).", "Our DFT code, r²SCAN DFPT Γ-point phonons with their ground state, 2 runs (20 atoms): 2.0 min (36 k-points) and 2.2 min (3×3×3 k-mesh) on 16 vCPUs (AMD EPYC).", "Our DFT code, HSEsol single point (20 atoms, 12 k-points): 39 s on 16 vCPUs (Intel Xeon).", "Our DFT code, HSEsol DFPT permittivity and Born charges with their ground state (20 atoms, 12 k-points): 4.3 min on 16 vCPUs (AMD EPYC).", "Our DFT code, r²SCAN DFPT permittivity and Born charges with their ground state (20 atoms, 12 k-points): 3.3 min on 4 vCPUs (Intel Xeon).", "Our DFT code, r²SCAN DFPT permittivity and Born charges with their ground state (20 atoms, 36 k-points, 144-point k-mesh for the field's response in a reduced basis): 80 s on 16 vCPUs (AMD EPYC).", "Together these used 7.9 vCPU-hours."]}}